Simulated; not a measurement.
{"formula": "LaCr2C2", "space_group": "I4/mmm", "property": "Bader charges", "method": {"name": "r²SCAN, with Bader's analysis of the density", "program": "our DFT code", "known_error": "In our tests on over 100 crystals, our DFT code's and VASP's mean charges of an element differed by 0.01 e in the median, and by about 0.3 e at most, in perchlorates, where our DFT code's match a calculation with all the electrons."}, "notes": ["A Bader charge is not an oxidation state: in a salt it's usually smaller, and in an alloy it also counts how the atoms share the space.", "Our own script averages the atoms' charges, and gives any maximum of the density on a bond between two like atoms of a non-metal or metalloid to those atoms.", "Electrons between the atoms, as in an electride, count as an atom's unless the density has a maximum there.", "The remaining notes are on the crystal's structure and ground state.", "r²SCAN puts the magnetic metals Cr, Fe and Co too low in energy beside many of their compounds, so one that has been made can seem unstable, most of all where that element is among its competing phases.", "r²SCAN can give a metal moments that are too large, or that the real one lacks, and can choose the wrong order."], "values": {"mean_charges_e": {"La": 1.49, "Cr": 0.95, "C": -1.7}, "mean_basin_volumes_Å3": {"La": 20.3, "Cr": 9.4, "C": 13.5}}, "structure": {"cell": {"a": 3.435, "c": 11.188}, "sites": [["La", "2a", 0, 0, 0], ["Cr", "4d", 0, 0.5, 0.25], ["C", "4e", 0, 0, 0.3475]], "relaxed_in": "r²SCAN", "starting_structure": "a calculated one from the Alexandria database"}, "ground_state": {"method": "r²SCAN", "program": "our DFT code", "energy_above_hull_meV_per_atom": 88, "magnetic_order": "antiferromagnetic"}, "run_times": {"this_property": ["Our DFT code, r²SCAN single point with Bader charges (5 atoms, 1,200 k-points, spin-polarised): 55 s on 4 vCPUs (AMD EPYC)."]}}